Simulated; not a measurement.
{"formula": "LaSn2", "space_group": "Cmmm", "property": "surface energy and work function", "of": {"face": "(1 1 0)", "termination": "half a plane of Sn, with Sn at 0.84 Å and La at 1.56 Å beneath it as cut"}, "method": {"name": "r²SCAN on a slab", "program": "dft"}, "notes": ["The cut leaves half of one plane on each side, and a face that ends in a whole plane can have very different values.", "The cut breaks 14.7 La–Sn (3.30 to 3.35 Å) and 7.3 Sn–Sn (2.99 to 3.25 Å) bonds per nm², for the two new faces together.", "The slab is bare and stoichiometric. A learned potential (PET-OMat) chose its cut and starting positions, from which r²SCAN relaxed it.", "The values leave out spin–orbit coupling."], "caution": "Some of these results are doubtful; see the notes after them.", "values": {"surface_energy_J_per_m2": null, "work_function_eV": null}, "structure": {"cell": {"a": 4.518, "b": 16.908, "c": 4.665}, "sites": [["La", "4i", 0, 0.3575, 0], ["Sn", "2a", 0, 0, 0], ["Sn", "2c", 0.5, 0, 0.5], ["Sn", "4j", 0, 0.1919, 0.5]], "relaxed_in": "r²SCAN", "starting_structure": "a calculated one from the Materials Project", "slab": {"atoms": 48, "thickness_A": 17.5, "surface_cell": {"a": 4.67, "b": 17.5, "gamma": 90.0}}}, "ground_state": {"method": "r²SCAN", "program": "dft", "energy_above_hull_meV_per_atom": 15, "magnetic_order": "none"}, "notes_on_the_results": {"notes": ["More than 3.5 Å below the face, neighbouring atoms move 0.8 Å against each other as the slab relaxes, so it may no longer be a piece of this crystal. So its figures are unreliable, and none is given as a value."], "on_the_method": {"known_error": "None applies, since it gives no value."}}, "run_times": {"this_property": ["The learned potential PET-OMat, first guess at the structure, which DFT may not use (6 atoms): 9 s on 4 vCPUs (AMD EPYC).", "The learned potential PET-OMat, screening and relaxations of candidate slabs, 3 runs (at most 112 atoms): from 40 s (1 face) to 3.0 min (14 faces) on 16 vCPUs (Intel Xeon), summing to 4.4 min.", "r²SCAN relaxation in a fixed cell, 6 runs (cell with vacuum): from 19 s (12 atoms, 64 k-points, 6 steps) to 2.6 min (36 atoms, 24 k-points, 12 steps) on 16 vCPUs (AMD EPYC), summing to 9.5 min.", "r²SCAN single point, 11 runs: from 17 s (12 atoms, 144 k-points, cell with vacuum) to 97 s (48 atoms, 48 k-points, cell with vacuum) on 16 vCPUs (AMD EPYC), summing to 8.8 min.", "Together these used 6.1 vCPU-hours.", "These runs were for 6 cuts of its faces together."]}}